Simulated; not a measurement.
{"formula": "Nb2Te", "space_group": "C2/m", "property": "electric field gradients and quadrupole couplings", "method": {"name": "r²SCAN", "program": "dft", "known_error": "In our tests on 74 crystals, 83 quadrupole couplings of various elements lay typically 10% from the measured ones, and within 25% four times in five, though small ones can be far off."}, "notes": ["The gradients are for atoms at rest. Vzz is the tensor's principal value of largest size. A coupling is the size of eQVzz/h, for the isotope's tabulated quadrupole moment Q (Stone, IAEA, INDC(NDS)-0833, 2021). A site's number counts its element's sites in the structure's order.", "Spin–orbit coupling is left out, which can move the gradients at and beside Te. In our tests it moved some heavy elements' by next to nothing, and Bi's in Bi₂Se₃ by over half."], "caution": "Some of these results are doubtful; see the notes after them.", "values": {"sites": {"Nb1": {"Vzz_1e21_V_per_m2": -6.78, "asymmetry": 0.43, "Vzz_axis": "at 80° to its shortest bond (to Nb)", "isotope": "93Nb", "quadrupole_coupling_size_MHz": 52.5, "highest_NQR_line_MHz": 8.61}, "Nb2": {"Vzz_1e21_V_per_m2": -5.58, "asymmetry": 0.08, "Vzz_axis": "at 82° to its shortest bond (to Te)", "isotope": "93Nb", "quadrupole_coupling_size_MHz": 43.2, "highest_NQR_line_MHz": 7.19}, "Nb3": {"Vzz_1e21_V_per_m2": -5.11, "asymmetry": 0.5, "Vzz_axis": "along b", "isotope": "93Nb", "quadrupole_coupling_size_MHz": 39.5, "highest_NQR_line_MHz": 6.45}, "Nb4": {"Vzz_1e21_V_per_m2": 3.45, "asymmetry": 0.16, "Vzz_axis": "at 43° to its shortest bond (to Nb)", "isotope": "93Nb", "quadrupole_coupling_size_MHz": 26.7, "highest_NQR_line_MHz": 4.44}, "Te1": {"Vzz_1e21_V_per_m2": -4.0, "asymmetry": 0.31}, "Te2": {"Vzz_1e21_V_per_m2": -5.62, "asymmetry": 0.97}}}, "structure": {"cell": {"a": 14.726, "b": 3.559, "c": 9.594, "beta": 91.93}, "sites": [["Nb", "4i", 0.0863, 0, 0.4179], ["Nb", "4i", 0.2165, 0, 0.1355], ["Nb", "4i", 0.2576, 0, 0.6206], ["Nb", "4i", 0.4097, 0, 0.3603], ["Te", "4i", 0.1373, 0, 0.8635], ["Te", "4i", 0.4271, 0, 0.8097]], "relaxed_in": "r²SCAN", "starting_structure": "a calculated one from the Alexandria database"}, "ground_state": {"method": "r²SCAN", "program": "dft", "energy_above_hull_meV_per_atom": 19, "magnetic_order": "none"}, "notes_on_the_results": {"notes": ["By Löwdin's projections, Nb1's d orbitals hold 4.32 electrons, and dxy + dx²−y² − (dxz + dyz)/2 − dz² is −0.05, with z along the axis of Vzz; Nb2's d orbitals hold 4.56 electrons, and dxy + dx²−y² − (dxz + dyz)/2 − dz² is −0.11, with z along the axis of Vzz; Nb3's d orbitals hold 4.27 electrons, and dxy + dx²−y² − (dxz + dyz)/2 − dz² is −0.06, with z along the axis of Vzz. These counts move charge from anions to cations, so they compare only between sites with like neighbours, and to about 0.03 electron. A positive imbalance makes Vzz more positive, but uneven p orbitals, which aren't counted, often outweigh it.", "At Te1 and Te2, a coarser mesh of k-points may change the gradient by up to a quarter, or by 0.04 × 10²¹ V/m² where it is small.", "Where the asymmetry is near 1, Vzz's sign and axis say little.", "The remaining notes are on the crystal's structure and ground state.", "Another structure of this formula, one built by analogy with a form of Ta₂Se, in space group P4/nmm, lies 13 meV per atom below the crystal."]}, "run_times": {"this_property": ["r²SCAN single point with electric field gradients, 2 runs (12 atoms): 23 s (432 k-points) and 41 s (864 k-points) on 16 vCPUs (AMD EPYC).", "r²SCAN single point (12 atoms, 432 k-points): 25 s on 16 vCPUs (AMD EPYC).", "Together these used 24 vCPU-minutes."]}}